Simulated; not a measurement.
{"formula": "Ca6Si2O", "space_group": "Fm-3m", "property": "refractive index and optical absorption", "method": {"name": "r²SCAN by independent particles, moved to HSE06's gap, without excitons, local fields, phonons or spin–orbit coupling", "program": "dft", "known_error": "In our tests on 54 crystals with direct gaps over 1.2 eV, it missed the refractive index measured below the gap by 3% on average, while Abbe numbers were about a quarter too high, and absorption near the edge was often only half the measured."}, "caution": "Some of these results are doubtful; see the notes after them.", "values": {"refractive_index_at_long_wavelengths": 3.74, "electronic_permittivity": 14.0, "refractive_index_at_589_nm": 3.47, "abbe_number": null, "onset_of_direct_absorption_at_1_per_μm_eV": 0.8, "onset_above_band_gap_eV": 0.07, "onset_of_direct_absorption_at_10_per_μm_eV": 1.25, "direct_absorption_at_589_nm_per_μm": 38, "efficiency_of_an_ideal_solar_cell_0.5_μm_thick_by_direct_absorption_percent": 22.4}, "structure": {"cell": {"a": 9.538}, "sites": [["Ca", "24e", 0.2462, 0, 0], ["Si", "8c", 0.25, 0.25, 0.25], ["O", "4a", 0, 0, 0]], "relaxed_in": "r²SCAN", "starting_structure": "a calculated one from the Alexandria database"}, "ground_state": {"method": "r²SCAN", "program": "dft", "energy_above_hull_meV_per_atom": 89, "magnetic_order": "none"}, "notes_on_the_results": {"notes": ["Every transition is moved up by 0.28 eV, which makes the least direct gap 0.80 eV, as in HSE06. The band gap in HSE06 is 0.73 eV, and without phonons nothing is absorbed between the two.", "The transition across r²SCAN's least direct gap, at Γ, is allowed: its Kane energy 2|p|²/m is 3.82 eV, as a mean over polarisations. Several states lie at each end, and the Kane energy is summed over those at one end.", "Up to 8 eV, the mean ε₂, smoothed, has 5 peaks, of which the lowest in energy and the most prominent are 13 at 1.8 eV, 17 at 2.8 eV, 10 at 3.8 eV and 8.9 at 4.4 eV.", "Light of 589 nm lies above the direct gap, so the index there is the real part of a complex one, which we haven't tested and which can change fast with the wavelength. The index doesn't rise from 656 nm to 486, where it is 3.68 and 3.44, so it has no Abbe number.", "Sunlight (AM1.5G) offers 59.1 mA/cm² above the band gap of 0.73 eV, of which a film 500 nm thick on a mirror, with no reflection at its front, absorbs 54.4 by direct transitions. With only the radiative loss of a perfect absorber with that gap, a film's efficiency would be 22.4%.", "The onsets share the error of HSE06's gap. In our tests on 27 semiconductors to which it gave under 1 eV, HSE06 missed the measured gap by 0.2 eV on average.", "The remaining notes are on the crystal's structure and ground state.", "Another structure of this formula, one from Alexandria in space group P2_1/c, lies 22 meV per atom below the crystal.", "In r²SCAN, a gap as narrow as this crystal's is often half the real one, or less."]}, "run_times": {"this_property": ["HSE06 single point with band energies (9 atoms, 4×4×4 k-mesh, bands at 1 k-point): 13 s on 16 vCPUs (AMD EPYC).", "r²SCAN single point with independent-particle optics, 2 runs (9 atoms, 6×6×6 k-mesh): 9 s (1 k-point for the optics, 44 empty bands) and 68 s (71 empty bands) on 4 vCPUs (AMD EPYC).", "Together these used 8.6 vCPU-minutes."]}}